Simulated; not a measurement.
{"material": "amorphous SiO₂/largely crystalline HfO₂ with an oxide layer of 75% Mo and 25% In", "family": "dipole layers between amorphous silica and largely crystalline hafnia", "design": {"dopant": "Mo", "codopant": "In", "share": 25}, "added_cations_1e14_per_cm2": {"In": 1.81, "Mo": 5.44}, "method": "Learned potentials made this structure. NEP89 quenched the two films, and PET-MAD relaxed them, and then, with every mass set to 25 u, melted the middle of the stack at 5000 K, held it at 3200 K for 4.5 ps, cooled it to 1400 K in 9 ps and then to 100 K, and relaxed it. r²SCAN at 500 eV (PAW, Γ point, dipole correction) then relaxed it for up to 12 steps, towards 0.12 eV/Å. Atoms tagged 0 stayed where the potentials put them, and those tagged 2 moved as one body. The undoped stacks' and crystalline oxides' values were calculated beforehand in the DFT code, with the same PAW files. A threshold shift is the vacuum step of a blank, which is the same stack with a layer of HfO₂, less this stack's.", "check_against_measurements": "This method missed its check: for six elements, differences between mean shifts were 0.32 V off, where 0.25 was allowed and predicting no change gives 0.44. That supports a large change's direction, and not its size. The other quantities are unchecked. No measured shift was compared for In. No measured shift was compared for Mo.", "limits": "There is no silicon channel, gate metal or fixed charge, and the layer was put at the interface by hand. The potentials have no explicit long-range electrostatics. PET-MAD's energies favour large dipoles more than r²SCAN's do, so it probably exaggerates differences between layers. The slab's free faces can set its gap. The melt's height is fixed by an assumed volume for each oxide, which the added thickness mostly repeats.", "note": "This is one small glass. Its step scatters from glass to glass by 0.6 to 1.2 V, depending on the layer, so only the mean of many is a prediction. A state's shares are as the DFT code divides it among the atoms, and another division would give other shares.", "zero_of_the_shifts": "The blank only adds HfO₂ to HfO₂, which should shift nothing, yet its vacuum step lies 0.26 ± 0.05 V from that of the stack with no layer, for an unknown cause. So the zero of these shifts is unsure by about that much, and those from the blank were mostly more negative than the measured ones.", "threshold_shift_of_all_cells_V": {"mean": -0.289, "standard_error": 0.073, "cells": 125, "mean_from_the_stack_with_no_layer": -0.028}, "r2SCAN": {"vacuum_step_hafnia_less_silica_eV": -2.17, "slab_gap_eV": 1.853, "highest_filled_state_shares": {"Si": 0.02, "O": 0.96, "Hf": 0.0, "Mo": 0.0, "In": 0.02}, "lowest_empty_state_shares": {"Si": 0.0, "O": 0.37, "Hf": 0.03, "Mo": 0.59, "In": 0.0}, "threshold_shift_V": 0.149, "largest_force_left_eV_per_angstrom": 0.09, "dopants": {"In": {"effective_coordination_number": 4.27, "oxygen_bond_angstrom": 2.08, "share_of_its_oxygens_on_Si": 0.3, "share_of_its_oxygens_on_Hf": 0.3}, "Mo": {"effective_coordination_number": 4.17, "oxygen_bond_angstrom": 1.801, "share_of_its_oxygens_on_Si": 0.04, "share_of_its_oxygens_on_Hf": 0.58}}, "Si_O_Si_bridges": 46, "oxygens_on_one_Si": 4, "O_O_bonds": 0}, "structure_from_the_learned_potentials": {"cell_angstrom": [10.5, 10.5, 30.0], "elements": "Si O O Si O O Si O O O O O O O O O O O Si Si O Si O O O O Si Si O O Si O O Si Si O Si O Si Si O O O O Si Si O O O O O O O Si Si O O O Si Si Si O O Si O O O Si O O O Si O Hf Hf O Hf O O O Hf O O Hf O O O O O O Hf Hf Hf O O O O Hf O Hf Hf O O Hf Hf O O Hf O Hf Hf O Hf O Hf O Hf O O O O O Hf O O Hf O O O Hf O O O O O O O O O O O Hf O Hf O Mo O In O O Mo Mo O Mo O In O O Mo O O O O O Mo O O O O O O O O", "tags": "11011001011100100110111101100100010001010000011110010010001101101000101011122212211221222112121122221112122112222112111122112212112121122122111211111111111111111111111111111", "positions_angstrom": [[4.082, 9.75, 11.308], [3.494, 6.729, 9.603], [6.627, 9.704, 5.245], [9.413, 1.214, 10.744], [7.809, 6.678, 11.981], [6.718, 4.893, 7.439], [4.509, 2.993, 8.152], [5.887, 2.922, 9.004], [7.6, 8.615, 7.537], [0.016, 0.62, 11.823], [5.39, 5.85, 11.269], [6.926, 9.741, 9.854], [5.556, 5.339, 5.102], [1.045, 4.351, 5.762], [4.023, 9.786, 9.696], [8.348, 3.036, 8.102], [1.243, 9.675, 5.376], [7.492, 4.737, 10.035], [1.611, 4.883, 12.054], [0.204, 8.68, 6.152], [4.234, 8.19, 11.702], [6.893, 10.35, 11.354], [2.738, 10.414, 11.933], [1.119, 9.424, 10.192], [4.457, 6.346, 7.221], [7.912, 1.118, 11.349], [3.984, 6.671, 11.149], [7.862, 9.688, 6.322], [9.864, 2.401, 6.065], [1.448, 4.245, 10.538], [4.021, 10.445, 8.262], [7.293, 3.114, 5.654], [2.915, 6.08, 5.129], [0.894, 2.952, 9.745], [3.371, 5.82, 8.284], [4.822, 3.277, 6.572], [7.117, 3.914, 8.683], [9.591, 0.302, 9.38], [1.555, 5.878, 6.018], [6.903, 6.076, 10.744], [3.652, 4.265, 8.702], [3.831, 10.454, 5.141], [1.917, 5.953, 7.599], [3.85, 1.557, 8.351], [6.113, 4.17, 6.1], [1.43, 0.282, 11.065], [6.797, 7.165, 9.557], [8.754, 7.999, 14.202], [5.355, 0.168, 11.743], [1.891, 1.73, 5.994], [5.171, 9.845, 7.28], [1.931, 3.706, 13.111], [8.015, 0.734, 6.81], [0.844, 2.901, 6.499], [7.506, 7.828, 13.131], [9.223, 9.119, 5.644], [2.683, 10.059, 7.426], [0.941, 3.118, 8.112], [10.321, 9.338, 9.234], [7.621, 8.467, 9.136], [2.395, 0.167, 5.939], [2.876, 5.92, 12.012], [7.385, 9.26, 12.432], [8.362, 2.306, 6.631], [1.729, 1.59, 10.133], [4.749, 7.971, 5.222], [0.517, 7.113, 5.761], [4.431, 6.442, 5.607], [9.158, 8.288, 9.666], [0.293, 8.938, 7.759], [9.877, 2.703, 10.329], [5.069, 9.499, 5.681], [2.349, 6.978, 20.634], [6.11, 2.218, 20.794], [3.888, 0.341, 19.077], [3.665, 9.074, 23.079], [4.782, 7.325, 23.368], [6.147, 0.322, 24.84], [4.933, 7.256, 21.196], [3.663, 5.579, 23.079], [4.78, 0.324, 23.365], [6.805, 4.29, 19.055], [0.118, 10.347, 16.002], [7.446, 9.068, 24.468], [3.665, 2.076, 23.077], [7.874, 1.742, 19.939], [8.915, 5.571, 23.08], [6.191, 2.068, 22.882], [8.59, 0.318, 24.89], [4.8, 2.202, 19.154], [9.11, 7.544, 19.511], [2.197, 9.072, 24.472], [0.902, 5.473, 20.793], [3.341, 3.826, 24.892], [4.948, 3.804, 21.312], [2.077, 3.947, 20.348], [8.59, 3.817, 24.889], [4.78, 3.827, 23.365], [8.595, 7.32, 24.896], [7.442, 2.067, 24.466], [9.05, 9.039, 16.163], [2.724, 0.774, 14.916], [6.61, 4.342, 16.277], [2.194, 2.074, 24.467], [1.345, 9.166, 20.756], [0.898, 3.825, 24.841], [8.916, 9.068, 23.079], [9.279, 0.349, 19.454], [5.125, 6.478, 16.321], [10.034, 7.32, 23.371], [10.03, 3.819, 23.366], [0.945, 9.063, 22.888], [7.445, 5.569, 24.468], [10.399, 7.44, 21.214], [6.251, 8.925, 20.607], [3.346, 7.327, 24.898], [1.201, 2.229, 20.782], [8.41, 10.447, 17.663], [2.409, 0.64, 20.545], [3.763, 3.671, 16.623], [6.193, 9.066, 22.884], [6.153, 7.32, 24.842], [8.802, 3.651, 19.655], [10.208, 3.778, 21.293], [6.148, 3.823, 24.84], [2.194, 5.575, 24.471], [10.354, 2.115, 19.297], [0.941, 2.068, 22.884], [8.171, 9.341, 20.32], [5.299, 3.642, 17.742], [6.192, 5.57, 22.883], [8.716, 7.748, 17.578], [0.943, 5.568, 22.886], [1.147, 2.64, 15.956], [2.374, 0.814, 17.798], [3.34, 0.326, 24.89], [8.914, 2.067, 23.076], [0.257, 7.598, 15.843], [0.903, 7.319, 24.847], [0.899, 0.324, 24.841], [10.432, 0.281, 21.243], [6.195, 5.352, 20.744], [7.553, 3.913, 21.281], [10.03, 0.319, 23.366], [6.348, 1.885, 16.931], [8.558, 3.912, 15.872], [2.816, 8.706, 15.738], [9.865, 6.198, 14.105], [7.881, 5.394, 14.621], [6.087, 10.31, 19.005], [6.41, 0.141, 17.125], [1.586, 0.965, 16.15], [3.094, 9.011, 19.595], [5.94, 5.753, 15.007], [2.396, 6.014, 15.087], [2.737, 3.879, 14.915], [4.798, 4.755, 14.173], [8.544, 2.486, 14.976], [3.79, 7.086, 19.382], [5.234, 7.986, 18.903], [5.191, 0.298, 21.185], [0.088, 9.139, 19.2], [0.303, 5.754, 12.426], [2.545, 6.894, 17.937], [2.01, 7.307, 16.193], [7.365, 7.004, 20.359], [4.5, 5.422, 19.184], [7.089, 9.7, 15.732], [9.839, 5.565, 19.447], [4.682, 10.277, 17.071], [10.135, 4.75, 15.55], [8.811, 3.484, 17.588], [6.2, 7.304, 13.941]]}, "structure_after_r2SCAN": {"cell_angstrom": [10.5, 10.5, 30.0], "elements": "Si O O Si O O Si O O O O O O O O O O O Si Si O Si O O O O Si Si O O Si O O Si Si O Si O Si Si O O O O Si Si O O O O O O O Si Si O O O Si Si Si O O Si O O O Si O O O Si O Hf Hf O Hf O O O Hf O O Hf O O O O O O Hf Hf Hf O O O O Hf O Hf Hf O O Hf Hf O O Hf O Hf Hf O Hf O Hf O Hf O O O O O Hf O O Hf O O O Hf O O O O O O O O O O O Hf O Hf O Mo O In O O Mo Mo O Mo O In O O Mo O O O O O Mo O O O O O O O O", "tags": "11011001011100100110111101100100010001010000011110010010001101101000101011122212211221222112121122221112122112222112111122112212112121122122111211111111111111111111111111111", "positions_angstrom": [[4.098, 9.687, 11.31], [3.479, 6.713, 9.614], [6.627, 9.704, 5.245], [9.428, 1.124, 10.792], [7.857, 6.549, 11.924], [6.718, 4.893, 7.439], [4.509, 2.993, 8.152], [5.885, 2.929, 9.006], [7.6, 8.615, 7.537], [0.059, 0.548, 11.847], [5.404, 5.806, 11.242], [6.958, 9.638, 9.927], [5.556, 5.339, 5.102], [1.045, 4.351, 5.762], [4.059, 9.78, 9.699], [8.348, 3.036, 8.102], [1.243, 9.675, 5.376], [7.526, 4.683, 10.041], [1.706, 4.68, 11.989], [0.204, 8.68, 6.152], [4.199, 8.12, 11.709], [6.927, 10.214, 11.436], [2.762, 10.377, 11.916], [1.121, 9.328, 10.212], [4.457, 6.346, 7.221], [7.952, 0.977, 11.454], [3.983, 6.601, 11.146], [7.862, 9.688, 6.322], [9.864, 2.401, 6.065], [1.5, 4.148, 10.459], [4.021, 10.445, 8.262], [7.293, 3.114, 5.654], [2.915, 6.08, 5.129], [0.883, 2.862, 9.718], [3.371, 5.82, 8.284], [4.822, 3.277, 6.572], [7.117, 3.914, 8.683], [9.579, 0.213, 9.429], [1.555, 5.878, 6.018], [6.909, 6.016, 10.702], [3.652, 4.265, 8.702], [3.831, 10.454, 5.141], [1.917, 5.953, 7.599], [3.85, 1.557, 8.351], [6.113, 4.17, 6.1], [1.446, 0.204, 11.048], [6.802, 7.098, 9.516], [8.813, 7.664, 14.142], [5.389, 0.044, 11.813], [1.891, 1.73, 5.994], [5.171, 9.845, 7.28], [2.056, 3.381, 12.896], [8.015, 0.734, 6.81], [0.844, 2.901, 6.499], [7.522, 7.615, 13.122], [9.223, 9.119, 5.644], [2.683, 10.059, 7.426], [0.941, 3.118, 8.112], [10.325, 9.261, 9.248], [7.637, 8.405, 9.127], [2.395, 0.167, 5.939], [2.927, 5.769, 12.011], [7.374, 9.085, 12.512], [8.362, 2.306, 6.631], [1.707, 1.485, 10.074], [4.749, 7.971, 5.222], [0.517, 7.113, 5.761], [4.431, 6.442, 5.607], [9.172, 8.188, 9.646], [0.293, 8.938, 7.759], [9.88, 2.614, 10.351], [5.069, 9.499, 5.681], [2.431, 6.332, 20.452], [6.178, 1.617, 20.606], [3.955, -0.263, 18.91], [3.746, 8.445, 22.896], [4.863, 6.697, 23.185], [6.228, -0.306, 24.657], [4.997, 6.624, 21.021], [3.744, 4.95, 22.896], [4.861, -0.304, 23.182], [6.84, 3.634, 18.896], [0.25, 9.844, 15.879], [7.527, 8.439, 24.286], [3.746, 1.448, 22.894], [7.95, 1.126, 19.789], [8.996, 4.943, 22.897], [6.272, 1.44, 22.699], [8.671, -0.31, 24.707], [4.877, 1.576, 18.971], [9.178, 6.917, 19.34], [2.278, 8.444, 24.289], [0.976, 4.842, 20.607], [3.422, 3.198, 24.709], [5.011, 3.196, 21.126], [2.147, 3.317, 20.176], [8.671, 3.188, 24.706], [4.861, 3.198, 23.182], [8.676, 6.692, 24.713], [7.523, 1.439, 24.283], [9.16, 8.554, 16.067], [2.851, 0.283, 14.798], [6.638, 3.838, 16.095], [2.275, 1.446, 24.284], [1.417, 8.549, 20.573], [0.979, 3.196, 24.658], [8.998, 8.439, 22.896], [9.339, -0.264, 19.3], [5.141, 5.967, 16.216], [10.115, 6.691, 23.188], [10.111, 3.191, 23.183], [1.026, 8.434, 22.705], [7.526, 4.94, 24.286], [10.48, 6.82, 21.027], [6.322, 8.303, 20.42], [3.427, 6.698, 24.715], [1.262, 1.607, 20.592], [8.478, 9.926, 17.5], [2.465, 0.014, 20.374], [3.857, 3.022, 16.388], [6.274, 8.438, 22.701], [6.234, 6.692, 24.659], [8.868, 3.032, 19.46], [10.28, 3.152, 21.108], [6.229, 3.194, 24.657], [2.275, 4.946, 24.288], [10.417, 1.496, 19.107], [1.022, 1.44, 22.701], [8.24, 8.712, 20.142], [5.371, 3.032, 17.539], [6.274, 4.941, 22.7], [8.774, 7.201, 17.426], [1.024, 4.94, 22.703], [1.223, 2.151, 15.776], [2.44, 0.298, 17.67], [3.422, -0.303, 24.707], [8.995, 1.439, 22.893], [0.334, 7.097, 15.717], [0.984, 6.691, 24.664], [0.98, -0.304, 24.658], [10.501, -0.338, 21.068], [6.251, 4.744, 20.558], [7.625, 3.319, 21.095], [10.112, -0.31, 23.183], [6.43, 1.319, 16.761], [8.572, 3.401, 15.699], [2.948, 8.128, 15.504], [9.854, 5.815, 14.039], [7.922, 4.991, 14.53], [6.163, 9.68, 18.819], [6.452, -0.433, 16.955], [1.689, 0.487, 16.008], [3.181, 8.393, 19.437], [5.989, 5.339, 14.873], [2.435, 5.447, 14.958], [2.844, 3.339, 14.701], [4.884, 4.351, 13.994], [8.542, 2.011, 14.755], [3.86, 6.478, 19.197], [5.33, 7.356, 18.745], [5.26, -0.321, 21.0], [0.17, 8.53, 19.02], [0.379, 5.483, 12.412], [2.603, 6.352, 17.768], [2.099, 6.776, 16.015], [7.435, 6.38, 20.179], [4.545, 4.819, 18.943], [7.159, 9.153, 15.587], [9.913, 4.942, 19.269], [4.72, 9.721, 16.905], [10.134, 4.232, 15.353], [8.849, 2.913, 17.401], [6.254, 6.959, 13.911]]}, "run_times": ["melt and quench of 2 cells with the learned potential PET-MAD, 64 runs (173 atoms): 3,303 to 6,552 s each on 4 vCPUs (AMD EPYC).", "r²SCAN relaxation, 128 runs (173 atoms): 122 to 1,024 s each on 16 vCPUs (AMD EPYC, Intel Xeon).", "HSE06 single point, 3 runs (173 atoms): 577 to 1,211 s each on 16 vCPUs (AMD EPYC, Intel Xeon)."]}